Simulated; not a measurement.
{"formula": "Sr2GdCu2RuO8", "space_group": "P4/mmm", "property": "relaxed structure and formation energy", "method": {"name": "r²SCAN", "program": "dft", "known_error": "On oxides and halides in our tests, it missed measured formation enthalpies by 0.07 eV per atom and volumes by 1% on average. Its competing phases and elements may have used any of our builds. Put on one zero, their energies agreed within 0.13 meV per atom in nine of ten, but about one magnetic run in fifty ended in another state."}, "notes": ["A learned potential took the relaxation's first steps, and DFT finished it. No distortion of lower symmetry was looked for, except any that an order of spins or orbitals brings, so the crystal may be unstable against one.", "The hull is built from a list of measured and predicted phases of these elements, in the same method. Most of those were relaxed by a learned potential and then loosely by DFT, which in a few left the potential's cell as it was.", "In our tests the cohesive energies of 22 transition metals missed by 0.4 eV per atom on average, and a compound carries its elements' errors in proportion.", "A label such as O1 counts that element's sites, in the structure's order.", "A real form can lie above another if it is made at high pressure or temperature. DFT can also misrank two forms, as r²SCAN puts rutile above anatase, and hcp Co above bcc.", "r²SCAN binds monovalent Cu in oxides too weakly against divalent Cu and the metal, by about 0.1 eV for each Cu atom in our test against measurement. So it makes Cu₂O unstable against CuO and Cu, though the real one is stable.", "Without a U, r²SCAN can turn an insulating oxide or halide with moments into a metal.", "The calculation leaves out spin–orbit coupling, which is strong on Ru, and can change or remove the moments, and with them the order and any gap.", "r²SCAN can give a metal moments that are too large, or that the real one lacks, and can choose the wrong order."], "caution": "Some of these results are doubtful; see the notes after them.", "structure": {"cell": {"a": 3.847, "c": 11.508}, "sites": [["Sr", "2g", 0, 0, 0.307], ["Gd", "1a", 0, 0, 0], ["Cu", "2h", 0.5, 0.5, 0.1409], ["Ru", "1d", 0.5, 0.5, 0.5], ["O", "2e", 0, 0.5, 0.5], ["O", "2h", 0.5, 0.5, 0.3317], ["O", "4i", 0, 0.5, 0.1288]], "relaxed_in": "r²SCAN", "before_relaxation": {"source": "a calculated one from the Materials Project", "space_group": "P4/mmm", "cell": {"a": 3.856, "c": 11.894}, "sites": [["Sr", "2g", 0, 0, 0.3079], ["Gd", "1a", 0, 0, 0], ["Cu", "2h", 0.5, 0.5, 0.1439], ["Ru", "1d", 0.5, 0.5, 0.5], ["O", "2e", 0, 0.5, 0.5], ["O", "2h", 0.5, 0.5, 0.3288], ["O", "4i", 0, 0.5, 0.1259]]}}, "values": {"formation_energy_eV_per_atom": -2.116, "energy_above_hull_meV_per_atom": 22, "cohesive_energy_eV_per_atom": 5.29, "band_gap_eV": 0.0, "states_at_fermi_level_per_eV_per_atom": 0.02, "unenhanced_sommerfeld_coefficient_mJ_per_K2_per_mol_of_atoms": 0.05, "density_g_per_cm3": 6.71, "volume_Å3_per_atom": 12.17, "magnetic_order": "antiferromagnetic", "kind_of_order_is_decided_in_this_method": true, "net_moment_μB_per_formula_unit": 0.0, "dimensions_of_bonding": 3, "is_polar": false, "nearest_neighbours_Å": {"Ru–O": 1.92, "Cu–O": 1.93, "Gd–O": 2.43, "Sr–O": 2.74}, "neighbours": {"Sr": "12 O (4 at 2.74, 4 at 2.81 and 4 at 2.94 Å) [SrO₁₂ cuboctahedron]", "Gd": "8 O at 2.43 Å [GdO₈ cube]", "Cu": "5 O (4 at 1.93 and 1 at 2.20 Å) [CuO₅ square pyramid]", "Ru": "6 O (4 at 1.92 and 2 at 1.94 Å) [RuO₆ octahedron]", "O1": "2 Ru at 1.92 Å (180° apart) and 4 Sr at 2.94 Å", "O2": "1 Ru at 1.94 Å, 1 Cu at 2.20 Å (Ru–O–Cu 180°) and 4 Sr at 2.74 Å", "O3": "2 Cu at 1.93 Å (172° apart), 2 Gd at 2.43 Å and 2 Sr at 2.81 Å"}, "shortest_distances_of_other_pairs_Å": {"Gd–Cu": 3.17, "Cu–Cu": 3.24, "Sr–Cu": 3.33, "Sr–Ru": 3.51, "Sr–Gd": 3.53, "Sr–Sr": 3.85, "Gd–Gd": 3.85, "Ru–Ru": 3.85}, "lowest_mixture_of_other_formulas": [{"formula": "Sr2GdRuO6", "space_group": "P2_1/c", "share_of_atoms": 0.714, "formation_energy_eV_per_atom": -2.684, "structure_is_from": "the Materials Project"}, {"formula": "CuO", "space_group": "C2/c", "share_of_atoms": 0.286, "formation_energy_eV_per_atom": -0.771, "structure_is_from": "the Materials Project"}], "energy_above_that_mixture_meV_per_atom": 22}, "notes_on_the_results": {"notes": ["The states at the Fermi level are averaged over about 0.1 eV. The mesh of k-points doesn't resolve so few, so they and the Sommerfeld coefficient are only rough.", "Through its 12 O, Sr shares faces with 5 Sr, 1 Gd, 4 Cu and 4 Ru, and corners with 8 Sr and 4 Gd. Through its 8 O, Gd shares faces with 2 Sr, edges with 4 Gd and 8 Cu, and corners with 8 Sr. Through its 5 O, Cu shares faces with 4 Sr, edges with 4 Gd, and corners with 4 Cu (Cu–O–Cu 172°) and 1 Ru. Through its 6 O, Ru shares faces with 8 Sr, and corners with 2 Cu and 4 Ru (Ru–O–Ru 180°).", "The formation energy is relative to fcc Sr (ferromagnetic in r²SCAN, unlike the real metal; the moments lower that metal by about 8 meV per Sr atom), ferromagnetic hcp Gd, fcc Cu, hcp Ru and O₂ molecules.", "Another structure of this formula, one from the Materials Project in space group P4/mbm, lies 15 meV per atom below the crystal. That structure has a formation energy of −2.131 eV per atom and 12.1 Å³ per atom, and is listed with 28 atoms in its primitive cell. On its own mesh of k-points, that structure's gap is zero in r²SCAN (a full calculation may find another magnetic order, and a gap that differs by about 1 eV). The Materials Project or the COD lists a sample in that space group.", "The relaxed crystal is itself among the listed phases, one from the Materials Project, and the Materials Project or the COD lists a sample in its space group.", "Any gap is under 0.05 eV, as the valence and conduction bands touch or nearly do."]}, "run_times": {"relaxation_and_ground_state": ["r²SCAN single point (14 atoms, 50 k-points, spin-polarised): 10 s on 4 vCPUs (Intel Xeon 6975P-C).", "r²SCAN single point (14 atoms, 486 k-points, spin-polarised): 14 s on 16 vCPUs (Intel Xeon).", "r²SCAN relaxation (14 atoms, 256 k-points, spin-polarised, 7 steps): 21 s on 16 vCPUs (Intel Xeon).", "r²SCAN single point, 6 runs (14 atoms, 144 k-points, spin-polarised, light settings): 12 to 22 s each on 4 vCPUs (AMD EPYC), summing to 86 s.", "r²SCAN single point, 10 runs (28 atoms, spin-polarised): from 11 s (72 k-points, light settings) to 45 s (400 k-points) on 16 vCPUs (AMD EPYC), summing to 3.5 min.", "r²SCAN relaxation, 2 runs (28 atoms, spin-polarised): 39 s (147 k-points, 7 steps) and 39 s (128 k-points, 8 steps) on 16 vCPUs (AMD EPYC).", "r²SCAN single point with band energies, 3 runs (28 atoms, 400 k-points, spin-polarised): from 65 s (bands at 19 k-points) to 3.1 min (bands at 223 k-points) on 16 vCPUs (AMD EPYC), summing to 5.7 min.", "Together these used 3.1 vCPU-hours."]}}